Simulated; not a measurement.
{"formula": "LaPO4", "space_group": "P6_222", "property": "large polarons", "method": {"name": "r²SCAN, by Fröhlich's model and Feynman's solution of it, from the band masses, the Born charges and the vibrations at Γ", "program": "dft", "known_error": "In our tests on six simple semiconductors and halides, the electrons' coupling lay within 20% of the value that follows from measurements in five (listed by Devreese, arXiv:cond-mat/0004497) and was half of it in CuCl (whose measured phonon we took from memory), and holes, edges of d or f bands and compounds of Pb, Bi or Po weren't tested."}, "notes": ["Masses are in electron masses, at the polar phonons' energy from each band edge, and α is the Fröhlich coupling. The model leaves out short-range forces, which can trap a carrier whatever its α.", "The remaining notes are on the crystal's structure and ground state.", "A real form can lie above another if it is made at high pressure or temperature. DFT can also misrank two forms, as r²SCAN puts rutile above anatase, and hcp Co above bcc.", "The gap in r²SCAN is typically 20 to 30% too narrow, by our tests."], "values": {"electron_frohlich_coupling": null, "electron_polaron_binding_meV": null, "electron_polaron_mass_m_e": null, "hole_frohlich_coupling": 7.59, "hole_polaron_binding_meV": null, "hole_polaron_mass_m_e": null, "mean_longitudinal_polar_phonon_meV": 58}, "structure": {"cell": {"a": 7.239, "c": 6.464}, "sites": [["La", "3c", 0.5, 0, 0], ["P", "3d", 0.5, 0, 0.5], ["O", "12k", 0.136, 0.4477, 0.3121]], "relaxed_in": "r²SCAN", "starting_structure": "a calculated one from the Materials Project"}, "ground_state": {"method": "r²SCAN", "program": "dft", "energy_above_hull_meV_per_atom": 36, "magnetic_order": "none"}, "notes_on_the_results": {"notes": ["ε∞ is 2.79 and ε₀ is 8.38, and 1/ε∞ − 1/ε₀, as a mean over directions, is 0.239. The longitudinal polar modes that screen most lie between 39 and 139 meV. One mean stands for them only roughly.", "Electrons, at A: the conductivity mass is 13, and α uses ⟨√m⟩² = 22, over 2 bands. Summed over the polar modes, α is 17.90, and with a mean phonon of 58 meV the length √(ħ/2mω) is 1.7 Å. The polaron is bound by 2140 meV, and its mass is 7900. With the band's anisotropy, the coupling is taken to add to the polaron's mass as α = 14.08 would in a round band. The bands' mixing, which is left out, would make the polaron heavier. By direction and band, the masses run from about 8.6 to 27 or more, so one mass stands for them only roughly. The polaron's binding and mass are unsure, since so strongly coupled a carrier may well trap itself and hop, which a large polaron's model doesn't describe. None of these numbers for the electrons counts as a value, since in some directions their band turns back short of the energy at which its mass is fitted, which can make the conductivity mass several times too light, and since in r²SCAN another valley at Γ, or a flat stretch of the band, lies within 0.05 eV of their edge, and the model leaves that out.", "Holes, at Γ: the conductivity mass is 3.8, and α uses ⟨√m⟩² = 3.9. Summed over the polar modes, α is 7.59, and with a mean phonon of 58 meV the length √(ħ/2mω) is 4.1 Å. The polaron is bound by 523 meV, and its mass is 100. The polaron's binding and mass count as no value, since so strongly coupled a carrier may well trap itself and hop, which a large polaron's model doesn't describe. Another valley at L, 0.06 eV further from the gap, is left out.", "The remaining notes are on the crystal's structure and ground state.", "The crystal lies 36 meV per atom above another structure of this formula, a measured one (COD 9001647) in space group P2_1/c."]}, "run_times": {"this_property": ["r²SCAN DFPT Γ-point phonons, permittivity and Born charges with their ground state (18 atoms, 4×4×4 k-mesh, further k-points of its own for the field's response): 51 s on 16 vCPUs (AMD EPYC).", "r²SCAN single point with band energies, 2 runs (18 atoms, 4×4×4 k-mesh, bands at 42 k-points): 13 s each on 16 vCPUs (AMD EPYC).", "r²SCAN single point with band energies, 6 runs (18 atoms, 4×4×4 k-mesh): from 14 s (bands at 6 k-points) to 19 s (bands at 17 k-points) on 4 vCPUs (AMD EPYC), summing to 98 s.", "Together these used 27 vCPU-minutes."]}}